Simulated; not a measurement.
{"formula": "V3W4Mo", "space_group": "P4/mmm", "property": "plasma frequency and Fermi velocity", "method": {"name": "r²SCAN", "program": "The DFT code and BoltzTraP2 26.3.1", "known_error": "In our tests on 28 metals, its plasma frequencies missed the measured ones by 13% in the median and were mostly too high, most of all in the magnets Fe and FeSn, at 1.7 and 2.6 times the measured."}, "notes": ["BoltzTraP2 interpolated the bands from 7436 irreducible k-points. The sums over the Fermi surface are at 300 K, without spin–orbit coupling. The plasma frequency is Drude's, unscreened. All electrons are taken to have one mean free path λ, which isn't calculated. Correlations that make electrons heavier are left out."], "values": {"plasma_frequency_eV": 6.91, "rms_fermi_velocity_1e5_m_per_s": 7.18, "resistivity_times_mean_free_path_1e-16_ohm_m2": 8.24, "lowest_plasma_frequency_eV": 6.41, "highest_plasma_frequency_eV": 7.14, "resistivity_times_mean_free_path_along_best_axis_1e-16_ohm_m2": 7.71, "resistivity_times_mean_free_path_along_worst_axis_1e-16_ohm_m2": 9.56}, "structure": {"cell": {"a": 3.091, "c": 12.357}, "sites": [["V", "1a", 0, 0, 0], ["V", "2g", 0, 0, 0.247], ["W", "2h", 0.5, 0.5, 0.1238], ["W", "2h", 0.5, 0.5, 0.3712], ["Mo", "1b", 0, 0, 0.5]], "relaxed_in": "r²SCAN", "starting_structure": "a calculated one from the Alexandria database"}, "ground_state": {"method": "r²SCAN", "program": "dft", "energy_above_hull_meV_per_atom": 20, "magnetic_order": "none"}, "notes_on_the_results": {"notes": ["The plasma frequency is 7.14 eV in the ab plane and 6.41 along c, with a root mean square of 6.91. On their own k-mesh, these sums have 0.52 states per eV and atom at the Fermi level.", "The resistivity times λ is 7.71 × 10⁻¹⁶ Ω m² in the ab plane and 9.56 along c, with a harmonic mean of 8.24."]}, "run_times": {"this_property": ["r²SCAN single point with band energies, 2 runs (8 atoms, 392 k-points): 18 s (bands at 84 k-points) and 24 s (bands at 180 k-points) on 4 vCPUs (AMD EPYC).", "r²SCAN single point with band energies, 14 runs (8 atoms, 392 k-points): from 11 s (bands at 320 k-points) to 24 s (bands at 1,368 k-points) on 16 vCPUs (AMD EPYC), summing to 3.8 min.", "BoltzTraP2, band interpolation and Boltzmann transport, 5 runs (8 atoms): from 12 s (12 bands, 84 irreducible k-points) to 82 s (12 bands, 2,736 irreducible k-points) on 4 vCPUs (AMD EPYC), summing to 2.5 min.", "BoltzTraP2, band interpolation and Boltzmann transport (8 atoms, 12 bands, 7,436 irreducible k-points): 5.7 min on 32 vCPUs (AMD EPYC).", "Together these used 4.2 vCPU-hours."]}}